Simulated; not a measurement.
{"formula": "SrMgNiZn2", "space_group": "Imm2", "property": "optical response and colour of a metal", "method": {"name": "r²SCAN", "program": "dft", "known_error": "In our tests on 21 metals, its reflectance near 633 nm missed the measured one by 4 percentage points in the median, but by 19 to 28 in copper, TiN and AuAl₂, and in an earlier test by 38 in VN."}, "notes": ["The spectrum is that of independent particles, without local fields or spin–orbit coupling. The free electrons' damping isn't calculated, but taken as 0.1 eV. The transitions between bands are smeared by 0.1 eV, and their lifetimes, which would smooth peaks and dips, are left out.", "A reflectance is a flat surface's at normal incidence, and the colour is that of its mirror reflection in daylight. They and ε are means over polarisations. The film is free-standing and has that mean ε, and the sunlight is AM1.5G. The sphere is far smaller than the wavelength, and a value for a range is a mean over photon energy.", "The lowest plasmon is taken as the first energy at which ε₁ rises through zero with an ε₂ under 2, or under 5 if that zero is sharp. The strongest peak of energy loss can lie far higher. Over 8 eV ε₁ often grazes zero, so the plasmon can be many eV wide, and another zero could have counted. Its energy hasn't been tested against measurement."], "values": {"unscreened_plasma_energy_of_free_electrons_eV": 5.15, "least_unscreened_plasma_energy_over_polarisations_eV": 4.67, "polarisation_of_plasmon_and_onset": "along b", "lowest_plasmon_eV": 11.14, "interband_onset_eV": null, "reflectance_percent": {"450 nm": 66, "550 nm": 68, "633 nm": 68, "650 nm": 68}, "permittivity_at_633_nm": {"ε1": -11, "ε2": 15}, "interband_ε2": {"0.5 eV": 114, "0.75 eV": 59, "1 eV": 33, "1.25 eV": 23, "1.5 eV": 16, "2 eV": 14, "3 eV": 6.6, "5 eV": 3.2}, "plasmonic_quality_−ε1/ε2_at_633_nm": 0.77, "colour_CIELAB": {"L*": 86, "a*": -1, "b*": 2, "C*": 2}, "sunlight_absorbed_by_an_opaque_piece_percent": 27, "daylight_through_a_10_nm_film_percent": 30, "width_of_hyperbolic_range_eV": 0.0, "absorption_of_a_small_sphere_in_water_um2_per_um3": {"400 to 700 nm": 22, "700 to 1350 nm": 4.3}, "mean_interband_ε2_from_800_to_2500_nm": 43}, "structure": {"cell": {"a": 4.245, "b": 4.238, "c": 11.28}, "sites": [["Sr", "2a", 0, 0, 0], ["Mg", "2b", 0, 0.5, 0.2393], ["Ni", "2a", 0, 0, 0.6091], ["Zn", "2a", 0, 0, 0.3947], ["Zn", "2b", 0, 0.5, 0.7318]], "relaxed_in": "r²SCAN", "starting_structure": "a calculated one from the Alexandria database"}, "ground_state": {"method": "r²SCAN", "program": "dft", "energy_above_hull_meV_per_atom": 106, "magnetic_order": "none"}, "notes_on_the_results": {"notes": ["The free electrons' plasma energy is 5.15 eV (5.2 along a, 5.6 along b and 4.7 along c). The plasmon is given for light polarised along b, where the crystal conducts best. With the transitions between bands, the lowest plasmon lies at 11.14 eV, where that polarisation's ε₁ rises through zero and ε₂, with the free electrons' part, is 0.58.", "For light polarised along b, the ε₂ of the transitions between bands is already over 1 at 0.3 eV, the lowest energy that is looked at, so no onset is given. A clear window, in which it stays under 1 just above the plasmon, is looked for only where the plasmon lies under 5 eV.", "At 633 nm, depending on the polarisation, it reflects 64% along a, 67% along b and 72% along c, a contrast of 7 points by the unrounded values.", "Between 0.5 and 5 eV, a small sphere of it in water absorbs with its most prominent peak at 4.12 eV, where its cross-section for each volume is 142 μm² per μm³ and ε is −3.2 + 2.6i for the polarisation that absorbs most. The sphere's plasmon needs ε₁ near −3.5 and a small ε₂."]}, "run_times": {"this_property": ["r²SCAN single point with independent-particle optics (5 atoms, 576 k-points, 73 bands, k·p interpolation between the k-points): 2.0 min on 4 vCPUs (Intel Xeon)."]}}